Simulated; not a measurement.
{"formula": "BaZnS2", "space_group": "Pnma", "property": "spin–orbit splittings at the band edges", "method": {"name": "r²SCAN with spin–orbit coupling", "program": "dft", "known_error": "In our tests on 11 semiconductors with no atom heavier than tellurium, r²SCAN's split-off energies were typically 5% under the measured ones (in Carrier and Wei, arXiv:cond-mat/0403409), while its gaps are usually too narrow, and its spin splittings have had only one test against measurement (Sakano et al., arXiv:1205.3005)."}, "notes": ["The bands, and so the gap, were made self-consistent with spin–orbit coupling, with no atom moved.", "The crystal has an inversion, which with time reversal keeps every level twofold, so no band's spins are split.", "The remaining notes are on the crystal's structure and ground state.", "The gap in r²SCAN+rVV10 is typically 20 to 30% too narrow, by our tests."], "caution": "The crystal's structure or ground state is in some doubt; see the notes after the results.", "structure": {"cell": {"a": 6.902, "b": 4.039, "c": 14.759}, "sites": [["Ba", "4c", 0.0511, 0.25, 0.1559], ["Zn", "4c", 0.3909, 0.25, 0.9362], ["S", "4c", 0.2206, 0.25, 0.5179], ["S", "4c", 0.2723, 0.25, 0.7955]], "relaxed_in": "r²SCAN+rVV10", "starting_structure": "a calculated one from the Alexandria database"}, "values": {"r²SCAN_gap_without_the_coupling_eV": 2.62, "r²SCAN_gap_with_the_coupling_eV": 2.59, "valence_top_at": "Γ", "conduction_bottom_at": "Γ", "valence_spin_splitting_meV": 0, "valence_spin_splitting_coefficient_α_eV_Å": 0, "conduction_spin_splitting_meV": 0, "conduction_spin_splitting_coefficient_α_eV_Å": 0}, "ground_state": {"method": "r²SCAN+rVV10", "program": "dft", "energy_above_hull_meV_per_atom": 64, "magnetic_order": "none"}, "notes_on_the_results": {"notes": ["Without the coupling, neither edge is a threefold level that lies clear of the other bands, so no split-off energy is given.", "The remaining notes are on the crystal's structure and ground state.", "Another structure of this formula, one from OQMD in space group Pnma too but with its atoms arranged differently, lies 37 meV per atom below the crystal."]}, "run_times": {"this_property": ["r²SCAN single point, 2 runs (16 atoms): 10 s (24 k-points) and 19 s (96 k-points) on 4 vCPUs (AMD EPYC).", "r²SCAN single point with band energies (16 atoms, 24 k-points, bands at 48 k-points): 10 s on 16 vCPUs (AMD EPYC).", "r²SCAN single point with band energies, 2 runs (16 atoms, 24 k-points): 14 s (bands at 11 k-points) and 14 s (bands at 14 k-points) on 4 vCPUs (AMD EPYC).", "r²SCAN+SOC single point with band energies (16 atoms, 24 k-points, with a search for the band edges over many further k-points): 27 s on 16 vCPUs (AMD EPYC).", "Together these used 14 vCPU-minutes."]}}